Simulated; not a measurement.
{"formula": "Sr2InVO6", "space_group": "Fm-3m", "property": "elastic stiffness", "method": {"name": "r²SCAN, from the stresses under strains of about 1% with the atoms relaxed, at 0 K", "program": "dft", "known_error": "In our tests of r²SCAN on semiconductors and insulators without moments, the bulk modulus was typically 6% from the measured one (167 crystals), and the shear modulus 4%, mostly too high (57)."}, "notes": ["The constants are the independent ones, in Voigt's notation.", "The first three moduli are a polycrystal's, as Hill's means of Reuss's and Voigt's bounds, and they give the sound speeds and the Debye temperature. The hydrostatic bulk modulus is a single crystal's, in the limit of zero pressure. The minimum conductivity is Cahill's estimate of what vibrations alone would carry in the same solid fully disordered, at high temperature, and isn't the crystal's.", "An elastically stable crystal can still have unstable vibrations.", "The remaining notes are on the crystal's structure and ground state.", "The gap in r²SCAN is typically 20 to 30% too narrow, by our tests."], "structure": {"cell": {"a": 7.96}, "sites": [["Sr", "8c", 0.25, 0.25, 0.25], ["In", "4a", 0, 0, 0], ["V", "4b", 0.5, 0.5, 0.5], ["O", "24e", 0.2654, 0, 0]], "relaxed_in": "r²SCAN", "starting_structure": "a calculated one from the Materials Project"}, "values": {"bulk_modulus_GPa": 167, "shear_modulus_GPa": 83.0, "young_modulus_GPa": 214, "poisson_ratio": 0.29, "elastically_stable": true, "elastic_constants_GPa": {"C11": 295, "C12": 104, "C44": 75.4}, "density_g_per_cm3": 5.75, "hydrostatic_bulk_modulus_GPa": 167, "bulk_modulus_bounds_GPa": [167, 167], "shear_modulus_bounds_GPa": [82.5, 83.6], "universal_anisotropy_index": 0.07, "bulk_over_shear_modulus": 2.02, "young_moduli_along_x_y_z_GPa": [241, 241, 241], "linear_compressibilities_along_x_y_z_per_TPa": [1.99, 1.99, 1.99], "longitudinal_sound_speed_km_per_s": 6.95, "transverse_sound_speed_km_per_s": 3.8, "mean_sound_speed_km_per_s": 4.24, "debye_temperature_K": 542, "minimum_lattice_thermal_conductivity_W_per_m_K": 1.5}, "ground_state": {"method": "r²SCAN", "program": "dft", "energy_above_hull_meV_per_atom": 129, "magnetic_order": "none"}, "run_times": {"this_property": ["r²SCAN relaxation in a fixed cell for the elastic constants, 2 runs (10 atoms, 5×5×5 k-mesh, 4 steps): 18 to 21 s each on 4 vCPUs (Intel Xeon)."]}}